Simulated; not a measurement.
{"formula": "NbMnCo", "space_group": "Imma", "property": "magnetic ground state among collinear orders", "method": {"name": "r²SCAN", "program": "dft", "known_error": "On metals of V to Ni other than oxides and halides in our tests, it told rightly whether a magnet has a net moment or is an antiferromagnet in 82 of 96, made strong magnets' net moments 14% too large on average, and gave moments to 13 of 22 that have no magnetic order. Its competing phases and elements may have used any of our builds. Put on one zero, their energies agreed within 0.13 meV per atom in nine of ten, but about one magnetic run in fifty ended in another state."}, "notes": ["The moments are spins alone, and a site's is that within a sphere whose radius is about 0.4 of its atom's shortest bond.", "r²SCAN puts the magnetic metals Cr, Fe and Co too low in energy beside many of their compounds, so one that has been made can seem unstable, most of all where that element is among its competing phases.", "Plain r²SCAN's moments in the antiferromagnetic metals that we tested were about right where the measured ones are large, but 1 to 2 μB too high where those are about 2 μB or less. Plain r²SCAN also gives moments, small or large, to many metals that have no magnetic order."], "caution": "Some of these results are doubtful; see the notes after them.", "structure": {"cell": {"a": 4.789, "b": 4.912, "c": 6.809}, "sites": [["Nb", "4e", 0, 0.25, 0.6285], ["Mn", "4c", 0.25, 0.25, 0.25], ["Co", "4a", 0, 0, 0]], "relaxed_in": "r²SCAN", "starting_structure": "a calculated one from the Alexandria database"}, "values": {"magnetic_order": "antiferromagnetic", "kind_of_order_is_decided_in_this_method": true, "net_moment_μB_per_formula_unit": 0.0, "site_moments_μB": {"Mn": [2.74, -2.74]}, "list_of_orders": [{"order": "the ground state's order (spins opposed in all of the Mn–Mn pairs at 2.39 Å)", "energy_meV_per_magnetic_atom": -59}, {"order": "parallel spins on Mn with Nb opposed (0.8 μB on Co)", "energy_meV_per_magnetic_atom": -2.3}, {"order": "parallel spins on Mn and Co with Nb opposed (1.3 μB on Co)", "energy_meV_per_magnetic_atom": 0}]}, "ground_state": {"method": "r²SCAN", "program": "dft", "energy_above_hull_meV_per_atom": 101}, "notes_on_the_results": {"notes": ["By their coarse meshes of k-points, the list's energies can be several meV off.", "Spins are opposed in all of the Mn–Mn pairs at 2.39 Å. The spins form alternating (101) layers, 2.0 Å apart.", "This is the lowest state found from 20 collinear starts. The list's distances and energies, per Mn, are from rougher runs with fewer k-points, on one structure close to the final one. With the two compared states relaxed and with the full k-points, this state lies 4.5 meV per Mn below the state whose large Mn and Co spins are parallel. The list leaves out further states, from +79 up."]}}